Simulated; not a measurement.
{"title": "On bare bixbyite In₂O₃(111), one In atom takes 2 HCOO", "sort": "removal by an acid", "process": "A model of a step in thermal atomic layer etching. Materials and reagents are varied systematically, so this pair needn't be a known or workable etch.", "surface": "bare bixbyite In₂O₃(111). The reacting atom is one of the top In atoms, chosen for its low coordination. It starts with 5 O as neighbours.", "notation": "Each energy is that of its equation's right side less the left, so it's negative where energy is released. What isn't in square brackets is a gas.", "series": [{"series": "On oxides, a metal atom takes 2 HCOO", "what_changes": "the surface", "here": "bare bixbyite In₂O₃(111)"}, {"series": "On the (111) face of a bixbyite oxide, a metal atom takes 2 HCOO", "what_changes": "the compound", "here": "In₂O₃"}, {"series": "On bare bixbyite In₂O₃(111), one In atom takes 2 of an anionic ligand", "what_changes": "the ligand", "here": "HCOO"}, {"series": "On bare bixbyite In₂O₃(111), one In atom takes one HCOO after another", "what_changes": "their number", "here": 2}], "method": {"slab": "The slab was cut from the bulk crystal, with 3 trilayers, of which the lowest is held. Its back is bare and relaxed. For this record DFT relaxed all but the 40 held atoms of the slab's 120 (In₄₈O₇₂), in a periodic cell of 14.32 by 14.32 Å at 120° (1.78 nm²) that is 27.5 Å high.", "dft": "Plane-wave PAW DFT in our DFT code, with a cutoff of 570 eV (around which the plane waves fade out), the Γ point alone, Gaussian smearing of 0.02 eV and a dipole correction. Each gas is one molecule in a box, at the same cutoff. Structures were converged on r²SCAN+rVV10's own forces, to 0.03 eV/Å unless a doubt says otherwise, by our optimiser, in which a learned potential only chooses the next point. Each energy is then a single point with a search for lower electronic states, magnetic ones included. The values in HSE06-D3(BJ), rev-vdW-DF2, RPBE and ωB97M-V are such single points on r²SCAN+rVV10's structures, and not those methods' own minima or saddles. RPBE has no dispersion term, so can put a state that dispersion binds, as it does a large adsorbed molecule, far too high.", "search": "Each changed surface was searched with the potential PET-MAD-S 1.6, learned from r²SCAN without spin, with D3(BJ) added, in 480 relaxations from random starts, short hot dynamics, ligands placed anew, hops of anions and hops of protons. Only forms in which every ligand is whole and bonded to the reacting atom, and no other metal atom has moved by over 1.6 Å, were counted. Those counts include a deeper search, from new starts and with more moves of anions, for the surface with 1 HCOO on its In atom and 1 H on its O atoms and the surface with 2 HCOO on its In atom and 2 H on its O atoms. More starts were then made from these states' forms and their relatives' (with other ligands, or more or fewer, on this slab or a like one), and most were first relaxed and ranked with a second learned potential. Such a start led DFT to the given form of [the surface with 2 HCOO on its In atom and 2 H on its O atoms]. This record's counts and times leave out that ranking, and the starts that weren't kept. Molecules' shapes and spins were searched with the learned potential OrbMol-v2. DFT relaxed the lowest one or few of each, and its own lowest is given. A lower form may exist."}, "known_errors": ["This sort missed our check against whether acetylacetone etches oxide powders continuously, a little or not at all, which tests only an order. Over 9 cases, the energy of an atom's whole removal from one flat face in r²SCAN+rVV10 put 7 of 20 like pairs (35%) in the measured order, where the mark was 75% and chance gives 50%. So these energies alone don't tell which oxides an acid etches. No other acid was tested. Split afterwards, 4 of 6 pairs of one valence were right, but only 3 of the other 14. The likely reason is that these energies lack the entropy of the gas that is used up, and so favour a metal that takes more ligands.", "A search with twice the effort and another seed led DFT to a form of one of the changed surfaces over 0.1 eV lower in 11 of 46 repeated cases (by up to 1.33 eV). Those repeats were made without any deeper search. On halides, slabs with 1.5 to 2.1 times the atoms changed 12 cases' energies by 0.076 eV on average (2.1% of their mean size), and by at most 0.22. VASP, on the same structures and where it found the same total moments, changed 26 cases' energies by 0.035 eV on average (1.3% of their mean size), and by at most 0.18. A finer k-mesh changed 24 cases' energies by 0.007 eV on average (0.2% of their mean size), and by at most 0.08.", "With two or more ligands on the atom, one search alone can miss a far lower form. ", "Molecules and crystals passed our check of the changes between like cases, against measured or tabulated enthalpies, which include the vibrations that these energies lack. r²SCAN+rVV10's mean errors, with their shares of the enthalpies' mean size, were 0.17 eV (5%) for 19 sublimations of halides, 0.10 eV (9%) for 13 gaseous dimers and adducts, 0.31 eV (33%) for 9 gas reactions that each exchange two to four F for Cl (half of it from InF₃ alone) and 0.33 eV (35%) for 4 reactions that form gaseous acetylacetonates. In the first two groups its values mostly lie above the enthalpies. On r²SCAN+rVV10's structures the four shares were 4, 8, 50 and 52% in HSE06-D3(BJ); 11, 10, 39 and 46% in rev-vdW-DF2; 43, 42, 41 and 53% in RPBE; 4, 5, 35 and 24% in ωB97M-V.", "Energies are electronic ones, extrapolated to no smearing, with no zero-point, thermal or entropy terms and no spin–orbit coupling. They hold for this slab and coverage, and the slab's size wasn't varied for this case.", "These are differences between minima. No barrier was calculated, nor any decomposition of the ligands, and each gas is the one written molecule, though some would condense or form larger ones."], "values": [{"quantity": "energy to take up the last ligand from its acid", "definition": "[the surface with 1 HCOO on its In atom and 1 H on its O atoms] + HCOOH → [the surface with 2 HCOO on its In atom and 2 H on its O atoms]", "eV": {"r²SCAN+rVV10": -1.53, "HSE06-D3(BJ)": -1.4, "rev-vdW-DF2": -1.16, "RPBE": -0.49, "ωB97M-V": -1.56}, "agreement": "The 4 methods with dispersion agree on the sign, and span 0.40 eV, or 26% of r²SCAN+rVV10's value. RPBE, without dispersion, has the same sign as r²SCAN+rVV10."}], "notes": ["In the search for the surface with 1 HCOO on its In atom and 1 H on its O atoms, the learned potential met a form 0.45 eV below its own lowest, in which a ligand was no longer bonded to the reacting atom, and which DFT didn't calculate. That form was passed over, so the state may be metastable.", "In the search for the surface with 2 HCOO on its In atom and 2 H on its O atoms, the learned potential met a form 0.75 eV below the given one, in which a ligand was no longer bonded to the reacting atom, and which DFT didn't calculate. That form was passed over, so the state may be metastable.", "With 2 HCOO, 1 of the surface's own O has changed site. That state's energy includes this, on which the methods can differ much."], "states": {"about": "All of these are r²SCAN+rVV10's, unless a key names another method. An atom's number is its place in the cell, and a bonded neighbour is any atom within about 1.3 times the sum of the covalent radii. A slab's gap and edges are those of the whole thin slab at its k-points, surface states and underside included, so they aren't the material's own. The dipole is the whole cell's, and is positive where its positive end is on top. Numbers differ from state to state. Positions are those of the reacting atom, its ligands and their bonded neighbours, or of the atoms around a vacancy, with the vacuum along +z.", "each": [{"state": "the starting surface", "formula": "In₄₈O₇₂", "bonded_neighbours_Å": {"In107": "O116 2.10, O78 2.13, O109 2.13, O110 2.15, O89 2.30"}, "bonds_that_tie_it_to_the_surface_Å": {"In107": [2.1, 2.13, 2.13, 2.15, 2.3]}, "bader_charges_e": {"In107": 1.91}, "gap_eV": {"r²SCAN+rVV10": 1.42, "HSE06-D3(BJ)": 2.39}, "band_edges_from_the_vacuum_eV": {"r²SCAN+rVV10": {"highest_filled": -6.51, "lowest_empty": -5.09}, "HSE06-D3(BJ)": {"highest_filled": -7.19, "lowest_empty": -4.8}}, "dipole_e_Å": 0.0, "positions_Å": "O78 5.51 3.12 10.99; O89 3.23 4.23 12.35; In107 5.17 3.21 13.09; O109 6.97 2.15 13.48; O110 5.53 5.29 13.48; O116 3.66 1.83 13.58"}, {"state": "the surface with 1 HCOO on its In atom and 1 H on its O atoms", "formula": "In₄₈CH₂O₇₄", "other_starts_relaxed_by_dft_lie_higher_by_eV": [0.09, 0.28], "bonded_neighbours_Å": {"In107": "O116 2.10, O110 2.15, O109 2.15, O78 2.22, O121 2.30, O89 2.33", "H125": "O119 0.96"}, "bonds_that_tie_it_to_the_surface_Å": {"In107": [2.1, 2.15, 2.15, 2.22, 2.33]}, "ligands'_bonds_to_metal_atoms_Å": ["HCOO: O121–In107 2.30, O123–In105 2.19"], "rise_from_its_starting_place_Å": 0.12, "bader_charges_e": {"In107": 1.99, "O121": -1.25, "O123": -1.27, "sum over the ligands": -0.74}, "gap_eV": {"r²SCAN+rVV10": 1.48, "HSE06-D3(BJ)": 2.46}, "dipole_e_Å": 0.17}, {"state": "the surface with 2 HCOO on its In atom and 2 H on its O atoms", "formula": "In₄₈C₂H₄O₇₆", "other_starts_relaxed_by_dft_lie_higher_by_eV": [0.04, 0.42, 0.56, 0.6, 0.66], "bonded_neighbours_Å": {"In107": "O110 2.10, O116 2.11, O78 2.17, O89 2.19, O125 2.26, O127 2.32", "H121": "O109 0.96", "H122": "O120 0.96"}, "bonds_that_tie_it_to_the_surface_Å": {"In107": [2.1, 2.11, 2.17, 2.19]}, "ligands'_bonds_to_metal_atoms_Å": ["HCOO: O123–In102 2.22, O125–In107 2.26", "HCOO: O127–In106 2.44, O127–In107 2.32, O129–In99 2.26"], "rise_from_its_starting_place_Å": 0.08, "bader_charges_e": {"In107": 1.98, "O123": -1.27, "O125": -1.25, "O127": -1.29, "O129": -1.21, "sum over the ligands": -1.45}, "gap_eV": {"r²SCAN+rVV10": 1.49, "HSE06-D3(BJ)": 2.48}, "band_edges_from_the_vacuum_eV": {"r²SCAN+rVV10": {"highest_filled": -6.1, "lowest_empty": -4.61}, "HSE06-D3(BJ)": {"highest_filled": -6.81, "lowest_empty": -4.34}}, "dipole_e_Å": 0.4, "positions_Å": "O78 5.56 3.07 11.11; O89 3.15 4.19 12.26; In99 7.19 -0.19 12.91; In102 3.59 6.24 12.96; In106 9.19 3.02 13.04; In107 4.97 3.38 13.17; O109 10.35 8.18 14.28; O110 5.54 5.40 13.28; O116 3.65 1.78 13.50; O120 1.74 -1.02 14.06; H121 10.33 8.12 15.24; H122 1.81 -0.88 15.02; O123 3.00 5.43 14.94; C124 3.64 4.64 15.68; O125 4.49 3.78 15.34; H126 3.42 4.70 16.76; O127 6.97 2.46 13.88; C128 7.00 1.78 14.98; O129 7.32 0.58 15.03; H130 6.73 2.31 15.91"}, {"state": "HCOOH", "formula": "CH₂O₂", "bonded_neighbours_Å": {"H1": "O2 0.97"}, "bader_charges_e": {"H1": 0.59, "O4": -1.21}}]}, "run_times": ["r²SCAN+rVV10 relaxation in our DFT code, with the learned potential PET-MAD choosing the steps, 10 runs (120 to 130 atoms): 43 to 211 s each on 16 vCPUs (AMD EPYC, AMD EPYC 9755, Intel Xeon).", "r²SCAN+rVV10 single point in our DFT code, with a search for lower electronic states, 10 runs (120 to 130 atoms): 70 to 230 s each on 16 vCPUs (AMD EPYC, AMD EPYC 9755, Intel Xeon).", "search for low forms with the learned potential PET-MAD and D3(BJ), 5 runs (122 to 130 atoms): 1,458 to 4,024 s each on 16 vCPUs (AMD EPYC, Intel Xeon).", "search for low forms with the learned potential PET-MAD and D3(BJ), 2 runs (120 to 122 atoms): 1,525 to 2,192 s each on 32 vCPUs (AMD EPYC).", "rev-vdW-DF2 single point in our DFT code, with a search for lower electronic states, 3 runs (120 to 130 atoms): 56 to 154 s each on 16 vCPUs (AMD EPYC, AMD EPYC 9755).", "RPBE single point in our DFT code, with a search for lower electronic states, 3 runs (120 to 130 atoms): 35 to 106 s each on 16 vCPUs (AMD EPYC, AMD EPYC 9755).", "HSE06-D3(BJ) single point in our DFT code, with a search for lower electronic states, 3 runs (120 to 130 atoms): 15 to 35 s each on one H100.", "ωB97M-V single point in our DFT code, with a search for lower electronic states (120 atoms): 31 s on one H200.", "ωB97M-V single point in our DFT code, with a search for lower electronic states, 2 runs (125 to 130 atoms): 41 to 45 s each on one H100.", "search for a molecule's low forms with the learned potential OrbMol-v2 (5 atoms): 11 s on 8 vCPUs (AMD EPYC).", "r²SCAN+rVV10 relaxation of a molecule in our DFT code, with the learned potential OrbMol-v2 choosing the steps (5 atoms): 16 s on 16 vCPUs (AMD EPYC).", "r²SCAN+rVV10 single point of a molecule in our DFT code, with a search for lower electronic states (5 atoms): 40 s on 8 vCPUs (AMD EPYC).", "rev-vdW-DF2 single point of a molecule in our DFT code, with a search for lower electronic states (5 atoms): 21 s on 8 vCPUs (AMD EPYC).", "RPBE single point of a molecule in our DFT code, with a search for lower electronic states (5 atoms): 13 s on 8 vCPUs (AMD EPYC).", "HSE06-D3(BJ) single point of a molecule in our DFT code, with a search for lower electronic states (5 atoms): 28 s on 8 vCPUs (AMD EPYC).", "ωB97M-V single point of a molecule in our DFT code, with a search for lower electronic states (5 atoms): 72 s on 8 vCPUs (AMD EPYC)."]}